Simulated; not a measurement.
{"series": "dissociative adsorption, as the face changes (reaction: SiCl₃CH₃(g) → SiCl₂CH₃* + Cl*; crystal: 4H-SiC; cover of the other sites: H; site: an atom of a step's edge and the lower terrace's nearest)", "what_changes": "the face", "about": "These values are gathered from the members' own records, and the series may have further members that aren't given here. A pair of members is compared in the methods that have both. The methods disagree on it if two put it in opposite orders, each by more than any stated margin, and it's otherwise too close to tell if one is within that margin. Signs are counted likewise. A percentage is null where the mean size is within the margin. Agreement between methods doesn't show that they're right.", "quantities": [{"quantity": "the barrier from the lowest earlier minimum on the surface to the saddle, in eV", "methods_and_checks": ["Plane-wave PAW DFT on slabs in the DFT code, with no zero-point terms. A learned potential proposed the structures, r²SCAN+rVV10 converged them, and any other method is a single point on those. This sort of step missed our check against measurements. Against 3 measured activation energies of hydrides' and HCl's sticking on Si(001) and Ge(001), with zero-point terms added and the lowest of our mechanisms for each, r²SCAN+rVV10 was off by 0.33 eV on average (98% of their mean size), and too low in each. On the same structures the error was 0.26 eV (77%) in HSE06-D3(BJ), 0.21 eV (62%) in rev-vdW-DF2, 0.19 eV (57%) in RPBE. An apparent activation energy of sticking is only a rough measure of the saddle's energy from the gas. RPBE has no dispersion term, so can put a state that dispersion binds, as it does a large adsorbed molecule, far too high. The methods' agreement is therefore also counted without it."], "members": [{"member": "(000-1) with bilayer steps, at an atom of a step's edge and the lower terrace's nearest (bare Si and bare C)", "note": "Its reaction energy is for the product in which SiCl₂CH₃ goes to the Si atom and Cl to the C atom, and its other values are for a path on which SiCl₂CH₃ goes to the C atom and Cl to the Si atom.", "r²SCAN+rVV10": 0.52, "HSE06-D3(BJ)": 0.38, "rev-vdW-DF2": 0.51, "RPBE": 0.97}, {"member": "(0001) with bilayer steps, at an atom of a step's edge and the lower terrace's nearest (bare C and bare Si)", "r²SCAN+rVV10": 0.12, "HSE06-D3(BJ)": 0.09, "rev-vdW-DF2": 0.09, "RPBE": 0.29}], "agreement": {"margin": 0.03, "all methods but RPBE": {"on_each_member's_sign": {"agree": 2, "disagree": 0}, "on_each_pair's_order": {"agree": 1, "disagree": 0}}, "all methods": {"on_each_member's_sign": {"agree": 2, "disagree": 0}, "on_each_pair's_order": {"agree": 1, "disagree": 0}}, "HSE06-D3(BJ) against r²SCAN+rVV10": {"on_each_member's_sign": {"agree": 2, "disagree": 0}, "on_each_pair's_order": {"agree": 1, "disagree": 0}, "mean_difference": -0.085, "mean_absolute_difference_as_percent_of_the_mean_size": 26.6, "mean_absolute_difference_in_changes_between_members_as_percent_of_their_mean_size": 27.5}, "rev-vdW-DF2 against r²SCAN+rVV10": {"on_each_member's_sign": {"agree": 2, "disagree": 0}, "on_each_pair's_order": {"agree": 1, "disagree": 0}, "mean_difference": -0.02, "mean_absolute_difference_as_percent_of_the_mean_size": 6.3, "mean_absolute_difference_in_changes_between_members_as_percent_of_their_mean_size": 5.0}, "RPBE against r²SCAN+rVV10": {"on_each_member's_sign": {"agree": 2, "disagree": 0}, "on_each_pair's_order": {"agree": 1, "disagree": 0}, "mean_difference": 0.31, "mean_absolute_difference_as_percent_of_the_mean_size": 96.9, "mean_absolute_difference_in_changes_between_members_as_percent_of_their_mean_size": 70.0}}}, {"quantity": "the largest rise on the whole way from the reactants to the products, any desorption included, in eV", "methods_and_checks": ["Plane-wave PAW DFT on slabs in the DFT code, with no zero-point terms. A learned potential proposed the structures, r²SCAN+rVV10 converged them, and any other method is a single point on those. This sort of step missed our check against measurements. Against 3 measured activation energies of hydrides' and HCl's sticking on Si(001) and Ge(001), with zero-point terms added and the lowest of our mechanisms for each, r²SCAN+rVV10 was off by 0.33 eV on average (98% of their mean size), and too low in each. On the same structures the error was 0.26 eV (77%) in HSE06-D3(BJ), 0.21 eV (62%) in rev-vdW-DF2, 0.19 eV (57%) in RPBE. An apparent activation energy of sticking is only a rough measure of the saddle's energy from the gas. RPBE has no dispersion term, so can put a state that dispersion binds, as it does a large adsorbed molecule, far too high. The methods' agreement is therefore also counted without it."], "members": [{"member": "(000-1) with bilayer steps, at an atom of a step's edge and the lower terrace's nearest (bare Si and bare C)", "note": "Its reaction energy is for the product in which SiCl₂CH₃ goes to the Si atom and Cl to the C atom, and its other values are for a path on which SiCl₂CH₃ goes to the C atom and Cl to the Si atom.", "r²SCAN+rVV10": 0.52, "HSE06-D3(BJ)": 0.38, "rev-vdW-DF2": 0.51, "RPBE": 1.11}, {"member": "(0001) with bilayer steps, at an atom of a step's edge and the lower terrace's nearest (bare C and bare Si)", "r²SCAN+rVV10": 0.12, "HSE06-D3(BJ)": 0.09, "rev-vdW-DF2": 0.09, "RPBE": 0.82}], "agreement": {"margin": 0.03, "all methods but RPBE": {"on_each_member's_sign": {"agree": 2, "disagree": 0}, "on_each_pair's_order": {"agree": 1, "disagree": 0}}, "all methods": {"on_each_member's_sign": {"agree": 2, "disagree": 0}, "on_each_pair's_order": {"agree": 1, "disagree": 0}}, "HSE06-D3(BJ) against r²SCAN+rVV10": {"on_each_member's_sign": {"agree": 2, "disagree": 0}, "on_each_pair's_order": {"agree": 1, "disagree": 0}, "mean_difference": -0.085, "mean_absolute_difference_as_percent_of_the_mean_size": 26.6, "mean_absolute_difference_in_changes_between_members_as_percent_of_their_mean_size": 27.5}, "rev-vdW-DF2 against r²SCAN+rVV10": {"on_each_member's_sign": {"agree": 2, "disagree": 0}, "on_each_pair's_order": {"agree": 1, "disagree": 0}, "mean_difference": -0.02, "mean_absolute_difference_as_percent_of_the_mean_size": 6.3, "mean_absolute_difference_in_changes_between_members_as_percent_of_their_mean_size": 5.0}, "RPBE against r²SCAN+rVV10": {"on_each_member's_sign": {"agree": 2, "disagree": 0}, "on_each_pair's_order": {"agree": 1, "disagree": 0}, "mean_difference": 0.645, "mean_absolute_difference_as_percent_of_the_mean_size": 201.6, "mean_absolute_difference_in_changes_between_members_as_percent_of_their_mean_size": 27.5}}}, {"quantity": "the saddle's energy from the gas, in eV", "methods_and_checks": ["Plane-wave PAW DFT on slabs in the DFT code, with no zero-point terms. A learned potential proposed the structures, r²SCAN+rVV10 converged them, and any other method is a single point on those. This sort of step missed our check against measurements. Against 3 measured activation energies of hydrides' and HCl's sticking on Si(001) and Ge(001), with zero-point terms added and the lowest of our mechanisms for each, r²SCAN+rVV10 was off by 0.33 eV on average (98% of their mean size), and too low in each. On the same structures the error was 0.26 eV (77%) in HSE06-D3(BJ), 0.21 eV (62%) in rev-vdW-DF2, 0.19 eV (57%) in RPBE. An apparent activation energy of sticking is only a rough measure of the saddle's energy from the gas. RPBE has no dispersion term, so can put a state that dispersion binds, as it does a large adsorbed molecule, far too high. The methods' agreement is therefore also counted without it."], "members": [{"member": "(000-1) with bilayer steps, at an atom of a step's edge and the lower terrace's nearest (bare Si and bare C)", "note": "Its reaction energy is for the product in which SiCl₂CH₃ goes to the Si atom and Cl to the C atom, and its other values are for a path on which SiCl₂CH₃ goes to the C atom and Cl to the Si atom.", "r²SCAN+rVV10": 0.0, "HSE06-D3(BJ)": -0.41, "rev-vdW-DF2": -0.15, "RPBE": 1.11}, {"member": "(0001) with bilayer steps, at an atom of a step's edge and the lower terrace's nearest (bare C and bare Si)", "r²SCAN+rVV10": -0.35, "HSE06-D3(BJ)": -0.78, "rev-vdW-DF2": -0.5, "RPBE": 0.82}], "agreement": {"margin": 0.03, "all methods but RPBE": {"on_each_member's_sign": {"agree": 1, "disagree": 0, "too_close_to_tell": 1}, "on_each_pair's_order": {"agree": 1, "disagree": 0}}, "all methods": {"on_each_member's_sign": {"agree": 0, "disagree": 2}, "on_each_pair's_order": {"agree": 1, "disagree": 0}}, "HSE06-D3(BJ) against r²SCAN+rVV10": {"on_each_member's_sign": {"agree": 1, "disagree": 0, "too_close_to_tell": 1}, "on_each_pair's_order": {"agree": 1, "disagree": 0}, "mean_difference": -0.42, "mean_absolute_difference_as_percent_of_the_mean_size": 240.0, "mean_absolute_difference_in_changes_between_members_as_percent_of_their_mean_size": 5.7}, "rev-vdW-DF2 against r²SCAN+rVV10": {"on_each_member's_sign": {"agree": 1, "disagree": 0, "too_close_to_tell": 1}, "on_each_pair's_order": {"agree": 1, "disagree": 0}, "mean_difference": -0.15, "mean_absolute_difference_as_percent_of_the_mean_size": 85.7, "mean_absolute_difference_in_changes_between_members_as_percent_of_their_mean_size": 0.0}, "RPBE against r²SCAN+rVV10": {"on_each_member's_sign": {"agree": 0, "disagree": 1, "too_close_to_tell": 1}, "on_each_pair's_order": {"agree": 1, "disagree": 0}, "mean_difference": 1.14, "mean_absolute_difference_as_percent_of_the_mean_size": 651.4, "mean_absolute_difference_in_changes_between_members_as_percent_of_their_mean_size": 17.1}}}, {"quantity": "the adsorption energy, in eV", "methods_and_checks": ["Plane-wave PAW DFT on slabs in the DFT code, with no zero-point terms. A learned potential proposed the structures, r²SCAN+rVV10 converged them, and any other method is a single point on those. This sort of step missed our check against measurements. Against 3 measured activation energies of hydrides' and HCl's sticking on Si(001) and Ge(001), with zero-point terms added and the lowest of our mechanisms for each, r²SCAN+rVV10 was off by 0.33 eV on average (98% of their mean size), and too low in each. On the same structures the error was 0.26 eV (77%) in HSE06-D3(BJ), 0.21 eV (62%) in rev-vdW-DF2, 0.19 eV (57%) in RPBE. An apparent activation energy of sticking is only a rough measure of the saddle's energy from the gas. RPBE has no dispersion term, so can put a state that dispersion binds, as it does a large adsorbed molecule, far too high. The methods' agreement is therefore also counted without it."], "members": [{"member": "(000-1) with bilayer steps, at an atom of a step's edge and the lower terrace's nearest (bare Si and bare C)", "note": "Its reaction energy is for the product in which SiCl₂CH₃ goes to the Si atom and Cl to the C atom, and its other values are for a path on which SiCl₂CH₃ goes to the C atom and Cl to the Si atom.", "r²SCAN+rVV10": -0.51, "HSE06-D3(BJ)": -0.79, "rev-vdW-DF2": -0.66, "RPBE": 0.14}, {"member": "(0001) with bilayer steps, at an atom of a step's edge and the lower terrace's nearest (bare C and bare Si)", "r²SCAN+rVV10": -0.47, "HSE06-D3(BJ)": -0.87, "rev-vdW-DF2": -0.59, "RPBE": 0.53}], "agreement": {"margin": 0.03, "all methods but RPBE": {"on_each_member's_sign": {"agree": 2, "disagree": 0}, "on_each_pair's_order": {"agree": 0, "disagree": 1}}, "all methods": {"on_each_member's_sign": {"agree": 0, "disagree": 2}, "on_each_pair's_order": {"agree": 0, "disagree": 1}}, "HSE06-D3(BJ) against r²SCAN+rVV10": {"on_each_member's_sign": {"agree": 2, "disagree": 0}, "on_each_pair's_order": {"agree": 0, "disagree": 1}, "mean_difference": -0.34, "mean_absolute_difference_as_percent_of_the_mean_size": 69.4, "mean_absolute_difference_in_changes_between_members_as_percent_of_their_mean_size": 300.0}, "rev-vdW-DF2 against r²SCAN+rVV10": {"on_each_member's_sign": {"agree": 2, "disagree": 0}, "on_each_pair's_order": {"agree": 1, "disagree": 0}, "mean_difference": -0.135, "mean_absolute_difference_as_percent_of_the_mean_size": 27.6, "mean_absolute_difference_in_changes_between_members_as_percent_of_their_mean_size": 75.0}, "RPBE against r²SCAN+rVV10": {"on_each_member's_sign": {"agree": 0, "disagree": 2}, "on_each_pair's_order": {"agree": 1, "disagree": 0}, "mean_difference": 0.825, "mean_absolute_difference_as_percent_of_the_mean_size": 168.4, "mean_absolute_difference_in_changes_between_members_as_percent_of_their_mean_size": 875.0}}}, {"quantity": "the reaction energy, in eV", "methods_and_checks": ["Plane-wave PAW DFT on slabs in the DFT code, with no zero-point terms. A learned potential proposed the structures, r²SCAN+rVV10 converged them, and any other method is a single point on those. This sort of step missed our check against measurements. Against 3 measured activation energies of hydrides' and HCl's sticking on Si(001) and Ge(001), with zero-point terms added and the lowest of our mechanisms for each, r²SCAN+rVV10 was off by 0.33 eV on average (98% of their mean size), and too low in each. On the same structures the error was 0.26 eV (77%) in HSE06-D3(BJ), 0.21 eV (62%) in rev-vdW-DF2, 0.19 eV (57%) in RPBE. An apparent activation energy of sticking is only a rough measure of the saddle's energy from the gas. RPBE has no dispersion term, so can put a state that dispersion binds, as it does a large adsorbed molecule, far too high. The methods' agreement is therefore also counted without it."], "members": [{"member": "(000-1) with bilayer steps, at an atom of a step's edge and the lower terrace's nearest (bare Si and bare C)", "note": "Its reaction energy is for the product in which SiCl₂CH₃ goes to the Si atom and Cl to the C atom, and its other values are for a path on which SiCl₂CH₃ goes to the C atom and Cl to the Si atom.", "r²SCAN+rVV10": -1.18, "HSE06-D3(BJ)": -1.71, "rev-vdW-DF2": -1.34, "RPBE": 0.06}, {"member": "(0001) with bilayer steps, at an atom of a step's edge and the lower terrace's nearest (bare C and bare Si)", "r²SCAN+rVV10": -2.25, "HSE06-D3(BJ)": -2.79, "rev-vdW-DF2": -2.28, "RPBE": -0.78}], "agreement": {"margin": 0.03, "all methods but RPBE": {"on_each_member's_sign": {"agree": 2, "disagree": 0}, "on_each_pair's_order": {"agree": 1, "disagree": 0}}, "all methods": {"on_each_member's_sign": {"agree": 1, "disagree": 1}, "on_each_pair's_order": {"agree": 1, "disagree": 0}}, "HSE06-D3(BJ) against r²SCAN+rVV10": {"on_each_member's_sign": {"agree": 2, "disagree": 0}, "on_each_pair's_order": {"agree": 1, "disagree": 0}, "mean_difference": -0.535, "mean_absolute_difference_as_percent_of_the_mean_size": 31.2, "mean_absolute_difference_in_changes_between_members_as_percent_of_their_mean_size": 0.9}, "rev-vdW-DF2 against r²SCAN+rVV10": {"on_each_member's_sign": {"agree": 2, "disagree": 0}, "on_each_pair's_order": {"agree": 1, "disagree": 0}, "mean_difference": -0.095, "mean_absolute_difference_as_percent_of_the_mean_size": 5.5, "mean_absolute_difference_in_changes_between_members_as_percent_of_their_mean_size": 12.1}, "RPBE against r²SCAN+rVV10": {"on_each_member's_sign": {"agree": 1, "disagree": 1}, "on_each_pair's_order": {"agree": 1, "disagree": 0}, "mean_difference": 1.35, "mean_absolute_difference_as_percent_of_the_mean_size": 79.0, "mean_absolute_difference_in_changes_between_members_as_percent_of_their_mean_size": 21.5}}}]}